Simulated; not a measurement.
{"formula": "CsYPuI6", "space_group": "P312", "property": "effective masses", "method": {"name": "r²SCAN+rVV10 without spin–orbit coupling or phonons, as the bare bands' conductivity masses, averaged over each edge's carriers at 300 K", "program": "The DFT code and BoltzTraP2 26.3.1"}, "notes": ["A carrier's mass is the harmonic mean over directions.", "The distance to the next band is the least at one k-point, among the states within 0.1 eV of the edge.", "A density-of-states mass is that of one band with both spins which would hold as many carriers.", "Spin–orbit coupling splits a degenerate valence top, and can make the holes' density-of-states mass lighter.", "The moments are held in their order, which a real crystal may have lost at 300 K. Another order, even of nearly the same energy, can halve or double a heavy mass.", "Values are capped at 50 mₑ. A heavier mass is only rough, and the interpolation's noise can make it far too light.", "In reality an actinide's 5f bands are much changed by spin–orbit coupling and by correlation, which are left out, so the figures for any edge that is made of them are only a rough guide.", "Coordinates of k are in the reciprocal axes of the conventional cell.", "The remaining notes are on the crystal's structure and ground state.", "A partly filled 5f shell has several states in r²SCAN, and a calculation can end in one that is up to 0.1 eV per atom above the lowest, with another gap and another ranking of the magnetic orders.", "r²SCAN puts the filled 5f levels of plutonium too high and the empty ones too low, so the real gap may be much wider than r²SCAN's, as it was by 1.5 to 2 eV in our tests of three dioxides.", "The ground state's two gaps alone don't show whether spin–orbit coupling has inverted the bands.", "With spin–orbit coupling a gap in r²SCAN+rVV10 is usually too narrow, unless the bands are inverted, so it needn't be nearer the real one than the gap without.", "r²SCAN+rVV10 can choose the wrong magnetic order, or give one to a crystal that really has none."], "caution": "Some of these results are doubtful; see the notes after them.", "structure": {"cell": {"a": 8.103, "c": 7.895}, "sites": [["Cs", "1a", 0, 0, 0], ["Y", "1d", "1/3", "2/3", 0.5], ["Pu", "1f", "2/3", "1/3", 0.5], ["I", "6l", 0.0151, 0.3881, 0.2691]], "relaxed_in": "r²SCAN+rVV10", "starting_structure": "a calculated one from the Alexandria database"}, "values": {"electron_mass_mₑ": 6.1, "electron_masses_by_direction_mₑ": {"in the ab plane": 5.7, "along c": 6.9}, "electron_density_of_states_mass_mₑ": 6.7, "effective_density_of_conduction_states_at_300_K_per_cm3": 4.4e+20, "conduction_bottom_at": "near k = (0.33, 0.33, 0.44)", "distance_to_the_next_conduction_band_of_its_spin_eV": 0.03, "distance_to_the_conduction_bottom_of_the_other_spin_eV": 0.11, "hole_mass_mₑ": "over 50", "hole_masses_by_direction_mₑ": {"in the ab plane": 36, "along c": "over 50"}, "hole_density_of_states_mass_mₑ": 17, "effective_density_of_valence_states_at_300_K_per_cm3": 1.7e+21, "valence_top_at": "Γ", "distance_to_the_next_valence_band_of_its_spin_eV": 0.0, "distance_to_the_valence_top_of_the_other_spin_eV": "over 3"}, "ground_state": {"method": "r²SCAN+rVV10", "program": "dft", "energy_above_hull_meV_per_atom": 59, "magnetic_order": "ferromagnetic", "kind_of_order_is_decided_in_this_method": false}, "notes_on_the_results": {"notes": ["Spin–orbit coupling, which is left out, takes much of r²SCAN+rVV10's gap, so the real masses may be far from these, and even several times lighter.", "The conduction band comes within 0.02 eV of its bottom at a point near k = (0.23, 0.21, 0.01) too.", "Holes, whose edge lies at Γ: 35.5 mₑ in the ab plane and 1100 along c, with a harmonic mean of 52. Their density-of-states mass, that of one band with both spins which would hold as many carriers as all their valleys do, is 16.7 mₑ. Two bands of one spin meet at the edge, to within 5 meV. The other spin's edge lies about 3.51 eV lower.", "HSE06 puts a band edge in another valley, so the masses may differ from these.", "The gap of these bands, 0.47 eV, is well under HSE06's, 1.47, so their edges may be other states than the real ones, or have other shapes.", "The remaining notes are on the crystal's structure and ground state.", "The ground state's moments on plutonium are the spins alone, without the orbital moments that spin–orbit coupling brings. The real moments on plutonium, and their order, may be quite different, or they may vanish.", "The magnetic order is undecided, since the lowest states are too close to rank with confidence. The spins lie 7.9 Å or more apart and hardly couple, so they would be paramagnetic at all but the lowest temperatures."], "on_the_method": {"known_error": "We have no test on magnets or on bands as narrow as its electrons' and holes', whose masses depend strongly on the functional, and whose real carriers often hop as small polarons."}}, "run_times": {"this_property": ["r²SCAN+rVV10 single point with band energies, 6 runs (9 atoms, 96 k-points, spin-polarised): from 51 s (bands at 24 k-points) to 4.9 min (bands at 320 k-points) on 16 vCPUs (Intel Xeon), summing to 16 min.", "BoltzTraP2, band interpolation and Boltzmann transport (9 atoms, 10 bands, 146 irreducible k-points): 5 s on 4 vCPUs (Intel Xeon).", "Together these used 4.2 vCPU-hours."]}}